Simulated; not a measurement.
{"formula": "Rb2Pd3US6", "space_group": "Fmmm", "property": "relaxed structure and formation energy", "method": {"name": "r²SCAN", "program": "dft", "known_error": "On compounds of Pa to Cm in our tests, with or without rVV10, it missed over 50 measured formation enthalpies by 0.07 to 0.08 eV per atom and 147 volumes by 2.2% on average."}, "notes": ["A learned potential took the relaxation's first steps, and DFT finished it. No distortion of lower symmetry was looked for, except any that an order of spins or orbitals brings, so the crystal may be unstable against one.", "The values with spin–orbit coupling rest on a further run, with no atom moved and the spins started along c. All the others leave it out. With Pa to Cm we haven't tested the coupling's effect on the formation energy against measurement, and it can differ much between functionals and between programs.", "The hull is built from a list of measured and predicted phases of these elements, in the same method. Most of those were relaxed by a learned potential and then loosely by DFT, which in a few left the potential's cell as it was.", "In our tests the cohesive energies of 22 transition metals missed by 0.4 eV per atom on average, and a compound carries its elements' errors in proportion.", "In our tests the cohesive energies of Th to Cm missed by up to 1 eV per atom.", "A label such as Rb1 counts that element's sites, in the structure's order.", "The formation energy is relative to bcc Rb, fcc Pd (ferromagnetic in r²SCAN, unlike the real metal; the moments lower that metal by about 10 meV per Pd atom), α-U and orthorhombic S₈.", "Our list of phases has no other structure of this formula, so none was compared.", "A partly filled 5f shell has several states in r²SCAN, and a calculation can end in one that is up to 0.1 eV per atom above the lowest, with another gap and another ranking of the magnetic orders.", "The moments on uranium are the spins alone, without the orbital moment, which opposes the spin and is usually as large or larger. The real moments on uranium, and their order, may be quite different, or they may vanish.", "Uranium has no stable isotope, so this crystal is radioactive.", "r²SCAN can choose the wrong magnetic order, or give one to a crystal that really has none."], "caution": "Some of these results are doubtful; see the notes after them.", "values": {"formation_energy_eV_per_atom": -1.143, "energy_above_hull_meV_per_atom": 0, "cohesive_energy_eV_per_atom": 4.22, "band_gap_eV": 0.11, "gap_is_direct": false, "least_direct_gap_eV": 0.29, "density_g_per_cm3": 5.01, "volume_Å3_per_atom": 25.42, "magnetic_order": "ferromagnetic", "kind_of_order_is_decided_in_this_method": false, "net_moment_μB_per_formula_unit": 2.0, "formation_energy_with_spin_orbit_eV_per_atom": -1.144, "band_gap_with_spin_orbit_eV": 0.08, "dimensions_of_bonding": 3, "is_polar": false, "nearest_neighbours_Å": {"Pd–S": 2.35, "U–S": 2.73, "Rb–S": 3.31}, "neighbours": {"Rb1": "8 S (4 at 3.31 and 4 at 3.32 Å)", "Rb2": "10 S (2 at 3.67, 4 at 3.72 and 4 at 3.75 Å)", "Pd1 and Pd2": "4 S at 2.35 to 2.37 Å, 2 Pd at 3.12 to 3.16 Å and 2 U at 3.32 to 3.35 Å [PdS₄ square, angles 85 to 94°]", "U": "6 S (4 at 2.73 and 2 at 2.75 Å) and 6 Pd (2 at 3.32, 2 at 3.33 and 2 at 3.35 Å) [US₆ trigonal prism]", "S1": "2 Pd at 2.36 Å (84° apart), 1 U at 2.75 Å and 3 Rb (2 at 3.32 and 1 at 3.67 Å)", "S2": "2 Pd at 2.35 and 2.37 Å (83° apart), 1 U at 2.73 Å and 3 Rb (1 at 3.31, 1 at 3.72 and 1 at 3.75 Å)"}, "lowest_mixture_of_other_formulas": [{"formula": "Rb2Pd3S4", "space_group": "Fmmm", "share_of_atoms": 0.589, "formation_energy_eV_per_atom": -0.862, "structure_is_from": "the Materials Project"}, {"formula": "Rb2Pd4U6S17", "space_group": "P4/mnc", "share_of_atoms": 0.345, "formation_energy_eV_per_atom": -1.471, "structure_is_from": "the Materials Project"}, {"formula": "RbPdUS3", "space_group": "Cmcm", "share_of_atoms": 0.036, "formation_energy_eV_per_atom": -1.46, "structure_is_from": "Alexandria"}, {"formula": "RbUS3", "space_group": "Pm-3m", "share_of_atoms": 0.03, "formation_energy_eV_per_atom": -1.658, "structure_is_from": "Alexandria"}], "energy_above_that_mixture_meV_per_atom": -25}, "measured": ["Measured at 100 K: a = 9.746 Å, b = 14.331 Å and c = 16.857 Å (Oh et al., Inorganic Chemistry, 2012; COD 4328814). The relaxed volume is 3.6% larger. In the measured cell, the relaxed fractional coordinates put every atom within 0.04 Å of its measured place.", "Measured: volume 24.53 Å³/atom (100 K, diffraction)."], "structure": {"cell": {"a": 9.806, "b": 14.679, "c": 16.954}, "sites": [["Rb", "8f", 0.25, 0.25, 0.25], ["Rb", "8h", 0, 0.2022, 0], ["Pd", "8g", 0.3235, 0, 0], ["Pd", "16n", 0.1613, 0, 0.1582], ["U", "8i", 0, 0, 0.3326], ["S", "16m", 0, 0.109, 0.2006], ["S", "32p", 0.1922, 0.1099, 0.3992]], "relaxed_in": "r²SCAN", "before_relaxation": {"source": "a measured one from the Crystallography Open Database", "space_group": "Fmmm", "cell": {"a": 9.746, "b": 14.331, "c": 16.857}, "sites": [["Rb", "8f", 0.25, 0.25, 0.25], ["Rb", "8h", 0, 0.2042, 0], ["Pd", "8g", 0.3231, 0, 0], ["Pd", "16n", 0.1606, 0, 0.157], ["U", "8i", 0, 0, 0.3325], ["S", "16m", 0, 0.1113, 0.1997], ["S", "32p", 0.1923, 0.1123, 0.3996]]}}, "notes_on_the_results": {"notes": ["Through its 4 S, each Pd shares edges with 2 Pd and 2 U. Through its 6 S, U shares edges with 6 Pd. That count leaves out Rb.", "The relaxed crystal is itself among the listed phases, one from the Materials Project, and the Materials Project or the COD lists a sample in its space group.", "The magnetic order is undecided, since the lowest states are too close to rank with confidence.", "The band gap is indirect, from Γ to a point near k = (0.34, 0, 1). Both edges of the gap belong to the majority spin. The least direct gap within one spin lies at a point near k = (0.36, 0, 0.95). r²SCAN puts the filled 5f levels of uranium too high and the empty ones too low, so the real gap may be much wider than r²SCAN's. Here k is in the reciprocal axes of the conventional cell.", "Spin–orbit coupling changes the gap by at most a third, and on average narrows the direct gaps by under a third of the least one, so the bands are taken not to be inverted by it."]}, "run_times": {"relaxation_and_ground_state": ["r²SCAN single point, 2 runs (24 atoms): 46 s (32 k-points, light settings) and 84 s (16 k-points, spin-polarised) on 4 vCPUs (AMD EPYC).", "r²SCAN single point, 15 runs (spin-polarised): from 28 s (24 atoms, 36 k-points, light settings) to 8.8 min (48 atoms, 48 k-points) on 16 vCPUs (AMD EPYC), summing to 29 min.", "r²SCAN relaxation, 2 runs (spin-polarised): 6.0 min (24 atoms, 72 k-points, 6 steps) and 10 min (48 atoms, 18 k-points, 4 steps) on 16 vCPUs (AMD EPYC).", "r²SCAN single point with band energies, 4 runs (24 atoms, spin-polarised): from 50 s (3×3×3 k-mesh, bands at 15 k-points) to 2.7 min (96 k-points, bands at 48 k-points) on 16 vCPUs (AMD EPYC), summing to 7.7 min.", "r²SCAN+SOC single point with band energies, 2 runs (24 atoms, 3×3×3 k-mesh): 8.3 min (bands at 15 k-points) and 30 min (with a search for the band edges over many further k-points) on 16 vCPUs (AMD EPYC).", "Together these used 25 vCPU-hours."]}}